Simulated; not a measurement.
{"material": "amorphous Si₃₀Al₂₉Ge₂₃B₁₈ oxide", "family": "silicate glasses and oxynitrides", "design": {"base": "Si", "second": "B", "second_percent": 18, "third": "Ge", "third_percent": 23, "fourth": "Al", "fourth_percent": 29, "nitrogen": 0}, "nominal_atomic_percent": {"Al": 10.49, "B": 6.51, "Ge": 8.32, "O": 63.83, "Si": 10.85}, "method": "One cell of this glass, which learned potentials quenched from the melt and DFT then relaxed. One cell's values scatter about the glass's. Springs kept the hot anions from pairing. So fast a quench leaves more disorder than a real glass has, and the composition may really crystallise or unmix. VASP then calculated the cells in r²SCAN+rVV10 at one k-point, without spin. A cell counts as relaxed if no force is over 0.15 eV/Å. A learned potential proposes how the ions follow a strain or a field, and directions in which it slides are pinned. That can leave one cell's modulus a fifth too high. The moduli are Voigt's averages, an upper bound. Neighbours are counted within 1.32 times the cation's usual distance to its three nearest anions, and their means are over the cations. The mean bond length averages each kind of bond's median. The formation energy is from the elements' crystals and molecules, whose runs had their own cutoff and k-meshes, with no correction. The electrons' responses are plain r²SCAN's. The spectrum is of independent electrons on a finer mesh, with the empty bands raised by HSE06's shift. Tauc's line is fitted where α is 30,000 to 100,000 per cm, and no gap is given where it ends well below the cells' lowest transitions. The index is at 633 nm, from ε∞ in a finite field, with that spectrum's dispersion.", "check_against_measurements": {"summary": "Against measurements on dense films and bulk glasses of oxides and oxynitrides, this method's mean error, and its root-mean-square error in a change, were: density 1% low and 5% (45 cases); Young's modulus 18% low and 21% (29 cases); index 1% high and 3% (34 cases); dielectric constant κ 3% low and 37% (76 cases); Tauc gap 13% low and 23% (31 cases, and 1 with no value). Over amorphous materials of all sorts, they were 1% high and 2% for 50 bond lengths, and 1% high and 13% for 53 coordination numbers. No formation energy or thermal conductivity was compared.", "properties": {"density": {"bar": "met", "least_change_taken_as_resolved": "12%"}, "Young's modulus": {"bar": "missed, with an error in a change of 21% (23% among films), against a bar of 11% and 64% for predicting no change", "least_change_taken_as_resolved": "26%"}, "refractive index": {"bar": "missed, with an error in a change of 4.1% among films, against a bar of 3.5% and 19% for predicting no change", "least_change_taken_as_resolved": "7%"}, "dielectric constant κ": {"bar": "missed, with an error in a change of 37% (45% among films), against a bar of 15% and 90% for predicting no change", "least_change_taken_as_resolved": "45%"}, "Tauc gap": {"bar": "missed, with an error in a change of 23%, against a bar of 9% and 39% for predicting no change", "least_change_taken_as_resolved": "26%"}, "mean bond length": {"bar": "missed, with an error in a change of 2.7% among films, against a bar of 2% and 22% for predicting no change", "least_change_taken_as_resolved": "4%"}, "mean coordination number": {"bar": "missed, with an error in a change of 13% (15% among films), against a bar of 10% and 69% for predicting no change", "least_change_taken_as_resolved": "17%"}}}, "atoms_in_the_cell": {"Al": 11, "B": 7, "Ge": 8, "O": 65, "Si": 11}, "density_g_per_cm3": 2.648, "youngs_modulus_gpa": 56.837, "mean_coordination": 3.865, "mean_bond_length_angstrom": 1.664, "formation_energy_ev_per_atom": -2.62, "static_dielectric_constant": 5.11, "refractive_index": 1.534, "tauc_gap_ev": 5.35, "bulk_modulus_gpa": 35.387, "shear_modulus_gpa": 23.061, "electronic_dielectric_constant": 2.322, "hse06_gap_between_levels_at_gamma_ev": 4.844, "failures": [], "structure_from_the_learned_potential": {"cubic_cell_side_angstrom": 11.298, "positions_angstrom": {"Al": [[1.185, 7.656, 9.481], [8.159, 6.427, 10.513], [4.061, 9.147, 9.141], [2.273, 9.772, 7.192], [3.45, 5.867, 2.918], [4.678, 3.587, 6.868], [1.952, 1.339, 10.398], [10.712, 1.855, 10.193], [7.023, 10.762, 8.15], [6.674, 2.14, 8.396], [3.836, 6.479, 7.759]], "B": [[3.472, 8.24, 1.536], [2.599, 0.211, 1.581], [0.395, 0.596, 7.797], [6.715, 8.33, 9.201], [0.529, 3.294, 0.956], [10.081, 6.979, 8.29], [9.271, 9.607, 4.076]], "Ge": [[4.632, 3.402, 3.794], [9.462, 2.208, 7.68], [1.975, 6.293, 5.115], [1.675, 2.023, 3.3], [7.641, 9.898, 11.03], [10.066, 0.997, 3.81], [3.496, 6.246, 10.772], [9.425, 4.919, 1.853]], "O": [[9.731, 8.351, 3.824], [6.765, 5.567, 9.962], [8.038, 1.191, 7.885], [4.376, 4.769, 10.82], [7.533, 4.19, 4.654], [9.959, 0.918, 2.071], [4.624, 4.272, 5.312], [8.682, 6.048, 0.81], [4.704, 8.772, 1.547], [0.466, 7.113, 4.852], [4.567, 4.633, 2.575], [5.853, 9.359, 8.925], [7.241, 8.146, 10.518], [6.09, 2.455, 3.432], [0.951, 10.819, 7.284], [1.941, 0.394, 2.773], [1.961, 6.153, 10.045], [3.205, 2.402, 4.023], [1.91, 0.307, 0.432], [2.34, 8.924, 1.712], [3.455, 1.491, 9.648], [4.324, 7.228, 9.48], [7.403, 7.765, 5.563], [7.237, 5.507, 6.861], [7.039, 10.193, 6.547], [2.825, 9.176, 5.679], [2.076, 5.202, 3.769], [9.428, 6.988, 7.055], [9.696, 2.85, 9.266], [2.463, 5.971, 6.734], [10.025, 5.722, 3.3], [3.945, 2.05, 7.181], [3.542, 7.17, 4.262], [8.828, 9.945, 0.97], [3.97, 0.032, 1.59], [8.12, 10.455, 9.483], [0.283, 7.451, 2.156], [0.79, 2.652, 11.017], [10.749, 1.259, 7.041], [9.469, 6.576, 9.428], [6.233, 10.641, 0.42], [8.3, 3.623, 2.25], [4.646, 7.609, 6.722], [6.449, 3.116, 6.921], [0.697, 1.117, 9.079], [9.058, 3.546, 6.668], [5.375, 9.157, 4.701], [3.864, 9.83, 10.694], [3.639, 10.667, 7.979], [10.684, 4.017, 0.976], [7.914, 9.835, 4.092], [0.736, 8.418, 10.956], [5.72, 0.674, 8.5], [1.431, 3.135, 1.949], [7.203, 7.596, 8.226], [0.046, 7.419, 8.253], [10.227, 0.412, 10.934], [10.149, 10.633, 4.346], [4.668, 4.877, 8.186], [0.184, 1.964, 4.244], [3.395, 6.803, 1.279], [2.441, 8.554, 8.5], [11.268, 10.007, 1.593], [6.05, 3.101, 9.627], [8.576, 1.818, 4.242]], "Si": [[7.607, 4.097, 6.238], [0.776, 8.679, 1.215], [10.773, 7.155, 3.54], [6.915, 9.285, 5.245], [4.093, 0.914, 8.308], [4.148, 8.331, 5.354], [5.552, 4.607, 9.679], [10.111, 10.975, 1.039], [7.844, 6.99, 6.881], [4.707, 10.212, 0.698], [7.635, 2.979, 3.573]]}}, "structure_relaxed_by_dft": {"cubic_cell_side_angstrom": 11.302, "positions_angstrom": {"Al": [[1.195, 7.674, 9.48], [8.156, 6.436, 10.526], [4.063, 9.157, 9.138], [2.275, 9.778, 7.182], [3.469, 5.869, 2.912], [4.679, 3.598, 6.865], [1.928, 1.312, 10.396], [10.698, 1.871, 10.212], [7.02, 10.768, 8.152], [6.667, 2.139, 8.39], [3.855, 6.487, 7.753]], "B": [[3.473, 8.246, 1.55], [2.589, 0.198, 1.58], [0.381, 0.594, 7.804], [6.709, 8.331, 9.2], [0.538, 3.291, 0.959], [10.082, 7.0, 8.303], [9.291, 9.606, 4.094]], "Ge": [[4.644, 3.401, 3.791], [9.454, 2.213, 7.684], [1.987, 6.289, 5.11], [1.681, 2.022, 3.308], [7.649, 9.898, 11.032], [10.077, 0.988, 3.844], [3.499, 6.262, 10.773], [9.431, 4.905, 1.857]], "O": [[9.743, 8.351, 3.829], [6.767, 5.583, 9.953], [8.031, 1.188, 7.881], [4.385, 4.787, 10.823], [7.538, 4.19, 4.648], [9.951, 0.905, 2.106], [4.628, 4.281, 5.309], [8.669, 6.027, 0.816], [4.709, 8.775, 1.556], [0.482, 7.118, 4.836], [4.586, 4.633, 2.566], [5.85, 9.368, 8.928], [7.244, 8.148, 10.521], [6.1, 2.441, 3.442], [0.965, 10.834, 7.29], [1.93, 0.39, 2.775], [1.96, 6.164, 10.047], [3.217, 2.394, 4.026], [1.899, 0.279, 0.427], [2.34, 8.925, 1.748], [3.435, 1.461, 9.653], [4.327, 7.238, 9.469], [7.413, 7.787, 5.563], [7.229, 5.518, 6.846], [7.026, 10.211, 6.543], [2.829, 9.182, 5.67], [2.095, 5.191, 3.764], [9.425, 6.989, 7.067], [9.671, 2.852, 9.279], [2.48, 5.977, 6.735], [10.036, 5.717, 3.301], [3.956, 2.063, 7.199], [3.554, 7.175, 4.249], [8.833, 9.937, 0.974], [3.965, 0.024, 1.59], [8.121, 10.457, 9.481], [0.267, 7.449, 2.135], [0.794, 2.641, 11.025], [10.734, 1.25, 7.041], [9.468, 6.611, 9.449], [6.237, 10.643, 0.414], [8.33, 3.59, 2.261], [4.656, 7.616, 6.708], [6.448, 3.124, 6.922], [0.662, 1.108, 9.093], [9.056, 3.558, 6.674], [5.382, 9.166, 4.686], [3.865, 9.814, 10.702], [3.647, 10.665, 7.969], [10.699, 4.02, 0.976], [7.933, 9.854, 4.095], [0.782, 8.448, 10.959], [5.718, 0.672, 8.51], [1.446, 3.128, 1.949], [7.19, 7.604, 8.22], [0.043, 7.448, 8.262], [10.206, 0.434, 10.962], [10.178, 10.629, 4.385], [4.674, 4.885, 8.186], [0.191, 1.968, 4.26], [3.394, 6.809, 1.279], [2.447, 8.564, 8.493], [11.267, 10.012, 1.598], [6.052, 3.105, 9.625], [8.585, 1.81, 4.279]], "Si": [[7.604, 4.106, 6.233], [0.783, 8.689, 1.22], [10.781, 7.156, 3.532], [6.92, 9.303, 5.236], [4.091, 0.908, 8.313], [4.156, 8.339, 5.338], [5.558, 4.614, 9.68], [10.106, 10.981, 1.055], [7.839, 7.0, 6.881], [4.711, 10.212, 0.699], [7.646, 2.961, 3.584]]}}, "run_times": ["melt and quench on the learned potential PET-MAD-S 1.6 (with VASP's single points, to correct its pressure), 6 runs (100 to 102 atoms): 7,528 to 10,265 s each on 4 vCPUs (AMD EPYC).", "r²SCAN+rVV10 relaxation in VASP, 6 runs (100 to 102 atoms): 485 to 1,147 s each on 16 vCPUs (AMD EPYC, Intel Xeon).", "r²SCAN response to a field in VASP, 4 runs (100 to 102 atoms): 1,508 to 2,153 s each on 16 vCPUs (AMD EPYC, Intel Xeon).", "r²SCAN+rVV10 force constants in VASP, 4 runs (100 to 102 atoms): 753 to 1,840 s each on 16 vCPUs (AMD EPYC, Intel Xeon).", "r²SCAN+rVV10 elastic constants in VASP, 6 runs (100 to 102 atoms): 1,779 to 2,503 s each on 16 vCPUs (AMD EPYC, Intel Xeon).", "HSE06 levels in VASP, 4 runs (100 to 102 atoms): 199 to 241 s each on 16 vCPUs (AMD EPYC, Intel Xeon).", "r²SCAN optical spectrum in VASP, 4 runs (100 to 102 atoms): 626 to 912 s each on 16 vCPUs (AMD EPYC, Intel Xeon).", "r²SCAN response to a field in VASP (again, by damped steps, as the Born charges had missed their sum rule), 2 runs (100 atoms): 1,740 to 2,904 s each on 16 vCPUs (AMD EPYC, Intel Xeon)."]}